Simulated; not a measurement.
{"material": "amorphous SiO₂/largely crystalline HfO₂ with an oxide layer of 75% Sn and 25% Li", "family": "dipole layers between amorphous silica and largely crystalline hafnia", "design": {"dopant": "Sn", "codopant": "Li", "share": 25}, "added_cations_1e14_per_cm2": {"Li": 1.81, "Sn": 5.44}, "method": "Learned potentials made this structure. NEP89 quenched the two films, and PET-MAD relaxed them, and then, with every mass set to 25 u, melted the middle of the stack at 5000 K, held it at 3200 K for 4.5 ps, cooled it to 1400 K in 9 ps and then to 100 K, and relaxed it. r²SCAN at 500 eV (PAW, Γ point, dipole correction) then relaxed it for up to 12 steps, towards 0.12 eV/Å. Atoms tagged 0 stayed where the potentials put them, and those tagged 2 moved as one body. The undoped stacks' and crystalline oxides' values were calculated beforehand in the DFT code, with the same PAW files. A threshold shift is the vacuum step of a blank, which is the same stack with a layer of HfO₂, less this stack's.", "check_against_measurements": "This method missed its check: for six elements, differences between mean shifts were 0.32 V off, where 0.25 was allowed and predicting no change gives 0.44. That supports a large change's direction, and not its size. The other quantities are unchecked. No measured shift was compared for Li. No measured shift was compared for Sn.", "limits": "There is no silicon channel, gate metal or fixed charge, and the layer was put at the interface by hand. The potentials have no explicit long-range electrostatics. PET-MAD's energies favour large dipoles more than r²SCAN's do, so it probably exaggerates differences between layers. The slab's free faces can set its gap. The melt's height is fixed by an assumed volume for each oxide, which the added thickness mostly repeats.", "note": "This is one small glass. Its step scatters from glass to glass by 0.6 to 1.2 V, depending on the layer, so only the mean of many is a prediction. A state's shares are as the DFT code divides it among the atoms, and another division would give other shares.", "zero_of_the_shifts": "The blank only adds HfO₂ to HfO₂, which should shift nothing, yet its vacuum step lies 0.26 ± 0.05 V from that of the stack with no layer, for an unknown cause. So the zero of these shifts is unsure by about that much, and those from the blank were mostly more negative than the measured ones.", "threshold_shift_of_all_cells_V": {"mean": -0.307, "standard_error": 0.076, "cells": 122, "mean_from_the_stack_with_no_layer": -0.059}, "r2SCAN": {"vacuum_step_hafnia_less_silica_eV": -1.099, "slab_gap_eV": 2.409, "highest_filled_state_shares": {"O": 0.95, "Si": 0.0, "Hf": 0.05, "Sn": 0.0, "Li": 0.0}, "lowest_empty_state_shares": {"O": 0.58, "Si": 0.02, "Hf": 0.03, "Sn": 0.36, "Li": 0.01}, "threshold_shift_V": -0.724, "largest_force_left_eV_per_angstrom": 0.066, "dopants": {"Li": {"effective_coordination_number": 2.93, "oxygen_bond_angstrom": 1.903, "share_of_its_oxygens_on_Si": 0.67, "share_of_its_oxygens_on_Hf": 0.33}, "Sn": {"effective_coordination_number": 4.54, "oxygen_bond_angstrom": 2.009, "share_of_its_oxygens_on_Si": 0.4, "share_of_its_oxygens_on_Hf": 0.4}}, "Si_O_Si_bridges": 43, "oxygens_on_one_Si": 10, "O_O_bonds": 0}, "structure_from_the_learned_potentials": {"cell_angstrom": [10.5, 10.5, 29.0], "elements": "O O Si O O O O O O Si Si Si Si O O Si O Si O O O Si Si O O Si O O Si O O O O Si O Si Si O O Si O O O O O O O O Si O O O Si O O O O Si Si Si Si O Si Si O O O O O Si O O Hf O O Hf O Hf Hf O O O Hf Hf O O Hf O Hf O Hf O O O Hf O Hf O O O O O Hf O O O O O O O O O O O O O O O O Hf O O Hf Hf O O O Hf O O Hf Hf O O O Hf O O Hf Hf O Hf Hf Hf Sn Li O O O O Sn Sn O Sn Sn O Sn O O Li O O O O O", "tags": "110010010100100011101110111010101001111001101001011001010110000100111010212121212121211122222212111112212222111211112111111211222211222212212122111111111111111111111", "positions_angstrom": [[9.167, 3.49, 11.901], [4.324, 8.704, 9.931], [0.344, 5.976, 6.281], [9.718, 9.804, 5.47], [5.148, 1.773, 10.227], [4.152, 6.838, 7.968], [7.251, 0.693, 5.354], [6.725, 2.04, 16.126], [0.529, 8.757, 7.588], [6.18, 0.742, 10.951], [0.458, 9.596, 8.96], [3.5, 6.407, 6.541], [7.138, 6.326, 10.558], [6.832, 5.11, 6.831], [0.654, 3.058, 8.013], [5.507, 4.121, 6.699], [6.893, 10.352, 9.823], [1.227, 8.077, 15.129], [7.71, 7.819, 10.782], [6.113, 8.684, 7.974], [1.158, 2.466, 10.534], [5.379, 3.306, 9.775], [9.234, 8.157, 11.205], [4.323, 5.068, 6.084], [9.309, 9.218, 12.422], [2.942, 8.361, 10.685], [2.861, 6.703, 10.776], [5.189, 3.599, 8.208], [0.25, 2.095, 9.264], [5.562, 2.706, 5.828], [9.9, 6.755, 11.792], [8.28, 10.356, 7.557], [7.408, 1.531, 11.682], [6.818, 10.139, 8.24], [4.544, 0.043, 5.438], [10.104, 10.215, 13.394], [4.209, 5.739, 11.103], [5.346, 10.405, 12.039], [9.768, 8.995, 9.891], [5.759, 1.071, 5.991], [3.595, 9.379, 7.588], [5.521, 6.398, 10.405], [6.956, 3.542, 10.18], [9.48, 6.137, 7.211], [0.435, 0.816, 12.527], [8.721, 3.647, 7.561], [3.735, 7.748, 5.579], [1.732, 9.06, 9.901], [0.486, 8.895, 5.954], [9.194, 2.108, 9.729], [2.174, 4.16, 15.312], [1.92, 6.02, 6.759], [4.563, 8.34, 8.392], [7.292, 5.575, 12.001], [1.916, 9.595, 5.509], [7.857, 5.749, 9.192], [0.292, 7.362, 5.385], [3.782, 10.396, 12.456], [8.202, 2.719, 10.876], [8.717, 0.44, 6.086], [3.476, 9.358, 5.96], [0.119, 4.393, 5.802], [10.071, 3.192, 6.796], [1.616, 1.742, 11.896], [9.642, 1.796, 6.084], [0.574, 0.648, 8.584], [3.147, 8.904, 12.214], [2.891, 0.837, 11.492], [4.198, 5.716, 12.702], [8.234, 5.179, 7.698], [10.258, 4.986, 14.363], [5.866, 0.78, 7.587], [6.649, 5.935, 22.119], [1.257, 3.254, 17.795], [4.9, 7.048, 21.828], [6.505, 6.96, 18.228], [6.648, 4.562, 23.592], [4.827, 4.362, 19.541], [1.401, 3.271, 23.22], [8.337, 7.839, 18.007], [3.151, 4.562, 23.59], [6.671, 0.426, 19.957], [8.4, 8.521, 23.215], [3.133, 1.739, 18.19], [1.402, 9.776, 21.633], [1.363, 0.615, 18.126], [8.485, 4.316, 19.497], [10.206, 3.178, 19.816], [3.149, 5.935, 22.117], [3.149, 9.812, 23.591], [10.15, 0.688, 22.115], [10.15, 4.564, 23.592], [3.15, 2.121, 23.646], [6.65, 7.371, 23.644], [1.444, 9.741, 19.584], [1.401, 4.526, 21.636], [10.176, 6.959, 17.934], [10.117, 5.767, 19.915], [3.085, 5.614, 20.118], [3.124, 3.208, 19.554], [3.65, 0.456, 13.963], [8.398, 4.526, 21.637], [8.4, 3.271, 23.219], [1.636, 6.099, 17.952], [10.15, 2.123, 23.644], [3.149, 7.371, 23.642], [4.9, 1.8, 21.829], [10.15, 7.374, 23.643], [9.624, 5.063, 17.512], [1.813, 6.962, 14.05], [4.616, 3.78, 14.596], [8.398, 9.776, 21.631], [8.406, 0.392, 18.018], [10.093, 0.44, 19.997], [4.878, 0.609, 18.098], [3.18, 0.468, 19.99], [8.399, 7.051, 21.828], [3.012, 8.534, 19.143], [6.853, 5.721, 19.859], [6.672, 1.736, 18.35], [5.107, 8.374, 17.703], [6.589, 3.194, 19.77], [10.102, 1.782, 18.353], [6.649, 0.685, 22.119], [2.995, 1.45, 16.23], [10.053, 2.334, 16.077], [10.149, 9.814, 23.585], [1.401, 8.521, 23.216], [4.899, 9.773, 21.634], [1.401, 1.803, 21.829], [8.404, 9.474, 19.45], [1.429, 4.573, 19.482], [4.901, 4.524, 21.634], [6.651, 2.121, 23.645], [6.65, 9.812, 23.59], [4.9, 8.519, 23.218], [7.66, 3.859, 14.421], [8.4, 1.802, 21.828], [3.149, 0.686, 22.12], [3.375, 7.204, 17.527], [1.399, 7.051, 21.827], [4.902, 9.591, 19.441], [10.149, 5.936, 22.12], [4.901, 3.27, 23.217], [6.027, 4.016, 16.008], [3.335, 10.131, 15.693], [2.1, 2.843, 12.981], [0.669, 9.379, 14.306], [5.025, 3.203, 17.699], [0.056, 7.475, 16.059], [3.286, 5.598, 14.401], [0.334, 4.205, 16.144], [8.934, 0.427, 14.26], [3.155, 2.386, 14.58], [8.855, 5.076, 13.034], [10.394, 8.512, 19.267], [8.383, 2.097, 15.039], [4.231, 6.321, 15.885], [2.444, 8.5, 16.138], [1.17, 6.584, 12.286], [6.603, 8.454, 19.744], [4.73, 5.9, 18.32], [6.962, 5.473, 16.877], [8.368, 2.889, 18.079], [4.247, 4.213, 10.541]]}, "structure_after_r2SCAN": {"cell_angstrom": [10.5, 10.5, 29.0], "elements": "O O Si O O O O O O Si Si Si Si O O Si O Si O O O Si Si O O Si O O Si O O O O Si O Si Si O O Si O O O O O O O O Si O O O Si O O O O Si Si Si Si O Si Si O O O O O Si O O Hf O O Hf O Hf Hf O O O Hf Hf O O Hf O Hf O Hf O O O Hf O Hf O O O O O Hf O O O O O O O O O O O O O O O O Hf O O Hf Hf O O O Hf O O Hf Hf O O O Hf O O Hf Hf O Hf Hf Hf Sn Li O O O O Sn Sn O Sn Sn O Sn O O Li O O O O O", "tags": "110010010100100011101110111010101001111001101001011001010110000100111010212121212121211122222212111112212222111211112111111211222211222212212122111111111111111111111", "positions_angstrom": [[9.186, 3.58, 11.888], [4.311, 8.773, 9.913], [0.344, 5.976, 6.281], [9.718, 9.804, 5.47], [5.19, 1.837, 10.256], [4.152, 6.838, 7.968], [7.251, 0.693, 5.354], [6.904, 2.397, 16.046], [0.529, 8.757, 7.588], [6.228, 0.792, 10.944], [0.458, 9.596, 8.96], [3.5, 6.407, 6.541], [7.16, 6.438, 10.488], [6.832, 5.11, 6.831], [0.654, 3.058, 8.013], [5.507, 4.121, 6.699], [6.925, 10.397, 9.812], [1.525, 8.448, 15.042], [7.708, 7.927, 10.799], [6.113, 8.684, 7.974], [1.251, 2.559, 10.44], [5.431, 3.358, 9.777], [9.227, 8.277, 11.23], [4.323, 5.068, 6.084], [9.367, 9.336, 12.452], [2.946, 8.397, 10.692], [2.928, 6.746, 10.716], [5.189, 3.599, 8.208], [0.282, 2.1, 9.255], [5.562, 2.706, 5.828], [9.859, 6.862, 11.818], [8.28, 10.356, 7.557], [7.446, 1.59, 11.684], [6.818, 10.139, 8.24], [4.544, 0.043, 5.438], [10.196, 10.407, 13.326], [4.302, 5.865, 11.028], [5.397, 10.43, 12.009], [9.752, 9.059, 9.895], [5.759, 1.071, 5.991], [3.595, 9.379, 7.588], [5.566, 6.508, 10.233], [7.025, 3.573, 10.117], [9.48, 6.137, 7.211], [0.441, 0.978, 12.365], [8.721, 3.647, 7.561], [3.735, 7.748, 5.579], [1.712, 9.064, 9.918], [0.486, 8.895, 5.954], [9.245, 2.12, 9.758], [2.317, 4.444, 15.061], [1.92, 6.02, 6.759], [4.563, 8.34, 8.392], [7.265, 5.641, 11.9], [1.916, 9.595, 5.509], [7.908, 5.821, 9.168], [0.292, 7.362, 5.385], [3.829, 10.48, 12.406], [8.245, 2.766, 10.867], [8.717, 0.44, 6.086], [3.476, 9.358, 5.96], [0.119, 4.393, 5.802], [10.071, 3.192, 6.796], [1.692, 1.844, 11.803], [9.642, 1.796, 6.084], [0.574, 0.648, 8.584], [3.183, 8.99, 12.201], [2.936, 0.896, 11.42], [4.452, 6.012, 12.618], [8.234, 5.179, 7.698], [10.378, 5.348, 14.159], [5.866, 0.78, 7.587], [6.944, 6.369, 21.958], [1.498, 3.673, 17.602], [5.195, 7.482, 21.667], [6.819, 7.374, 18.049], [6.943, 4.996, 23.43], [5.084, 4.776, 19.403], [1.696, 3.705, 23.058], [8.635, 8.274, 17.86], [3.446, 4.996, 23.429], [6.972, 0.837, 19.802], [8.695, 8.955, 23.054], [3.429, 2.152, 18.052], [1.698, 10.21, 21.472], [1.648, 1.035, 17.971], [8.759, 4.732, 19.342], [10.5, 3.603, 19.656], [3.444, 6.369, 21.956], [3.444, 10.246, 23.43], [10.445, 1.122, 21.954], [10.445, 4.998, 23.431], [3.445, 2.555, 23.485], [6.945, 7.805, 23.483], [1.729, 10.168, 19.431], [1.696, 4.96, 21.474], [10.454, 7.36, 17.84], [10.405, 6.187, 19.753], [3.358, 6.045, 19.947], [3.374, 3.624, 19.418], [3.754, 0.657, 13.874], [8.693, 4.96, 21.475], [8.695, 3.705, 23.058], [1.916, 6.506, 17.81], [10.445, 2.557, 23.482], [3.444, 7.805, 23.481], [5.195, 2.234, 21.668], [10.445, 7.808, 23.482], [9.868, 5.484, 17.343], [2.043, 7.225, 14.065], [4.801, 4.011, 14.434], [8.693, 10.21, 21.47], [8.689, 0.797, 17.852], [10.383, 0.869, 19.834], [5.172, 1.006, 17.948], [3.471, 0.884, 19.826], [8.694, 7.485, 21.667], [3.292, 8.949, 18.971], [7.195, 6.157, 19.688], [6.958, 2.142, 18.215], [5.39, 8.768, 17.511], [6.849, 3.62, 19.604], [10.394, 2.2, 18.203], [6.944, 1.119, 21.958], [3.323, 1.804, 16.11], [10.262, 2.709, 15.889], [10.444, 10.248, 23.424], [1.696, 8.955, 23.054], [5.194, 10.207, 21.473], [1.696, 2.237, 21.667], [8.692, 9.894, 19.294], [1.709, 4.976, 19.323], [5.196, 4.958, 21.472], [6.946, 2.555, 23.484], [6.946, 10.246, 23.429], [5.195, 8.953, 23.056], [7.813, 4.141, 14.362], [8.695, 2.236, 21.666], [3.444, 1.12, 21.958], [3.665, 7.573, 17.418], [1.694, 7.485, 21.666], [5.188, 9.989, 19.277], [10.444, 6.37, 21.958], [5.196, 3.704, 23.056], [6.154, 4.415, 15.886], [3.804, 10.471, 15.662], [2.171, 2.962, 12.868], [0.885, 9.669, 14.167], [5.216, 3.622, 17.574], [0.349, 7.921, 15.998], [3.526, 5.868, 14.295], [0.512, 4.586, 15.953], [9.081, 0.658, 14.241], [3.322, 2.635, 14.409], [8.862, 5.236, 12.911], [10.685, 8.934, 19.139], [8.547, 2.365, 14.968], [4.513, 6.435, 15.829], [2.805, 8.855, 15.97], [0.846, 6.517, 12.865], [6.882, 8.872, 19.572], [5.046, 6.353, 18.245], [7.195, 5.834, 16.718], [8.651, 3.291, 17.938], [4.358, 4.3, 10.583]]}, "run_times": ["melt and quench of 2 cells with the learned potential PET-MAD, 64 runs (165 atoms): 2,043 to 7,352 s each on 4 vCPUs (AMD EPYC, Intel Xeon).", "r²SCAN relaxation, 126 runs (165 atoms): 115 to 735 s each on 16 vCPUs (AMD EPYC, Intel Xeon).", "HSE06 single point, 3 runs (165 atoms): 440 to 572 s each on 16 vCPUs (AMD EPYC)."]}